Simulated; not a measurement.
{"formula": "AgAl", "space_group": "P2_1/m", "property": "Bader charges", "method": {"name": "r²SCAN, with Bader's analysis of the density", "program": "our DFT code", "known_error": "In our tests on over 100 crystals, our DFT code's and VASP's mean charges of an element differed by 0.01 e in the median, and by about 0.3 e at most, in perchlorates, where our DFT code's match a calculation with all the electrons."}, "notes": ["Sites are numbered by element in the order of the structure's list, and are given only where an element's atoms differ by 0.05 e or more.", "A Bader charge is not an oxidation state: in a salt it's usually smaller, and in an alloy it also counts how the atoms share the space.", "Our own script averages the atoms' charges, and gives any maximum of the density on a bond between two like atoms of a non-metal or metalloid to those atoms.", "Electrons between the atoms, as in an electride, count as an atom's unless the density has a maximum there."], "structure": {"cell": {"a": 6.65, "b": 3.023, "c": 6.729, "beta": 95.19}, "sites": [["Ag", "2e", 0.0207, 0.25, 0.1794], ["Ag", "2e", 0.4523, 0.25, 0.3148], ["Al", "2e", 0.3233, 0.25, 0.9166], ["Al", "2e", 0.8229, 0.25, 0.5066]], "relaxed_in": "r²SCAN", "starting_structure": "a calculated one from the Alexandria database"}, "values": {"mean_charges_e": {"Ag": -1.04, "Al": 1.04}, "charges_of_unlike_sites_e": {"Ag1": -1.0, "Ag2": -1.08}, "mean_basin_volumes_Å3": {"Ag": 21.9, "Al": 11.8}}, "ground_state": {"method": "r²SCAN", "program": "our DFT code", "energy_above_hull_meV_per_atom": 24, "magnetic_order": "none"}, "notes_on_the_results": {"notes": ["The remaining notes are on the crystal's structure and ground state.", "Another structure of this formula, one from Alexandria in space group Pmmn, lies 24 meV per atom below the crystal.", "Another structure of this formula, in space group R-3m, lies 6 meV per atom below the crystal."]}, "run_times": {"this_property": ["Our DFT code, r²SCAN single point with Bader charges (8 atoms, 648 k-points): 15 s on 16 vCPUs (Intel Xeon)."]}}